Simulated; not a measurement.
{"formula": "CoAl2TeO8", "space_group": "Cmmm", "property": "magnetic ground state among collinear orders", "method": {"name": "r²SCAN+U (U = 2.3 eV on Co)", "program": "dft", "known_error": "On oxides and halides with a U in our tests, it told rightly whether a magnet has a net moment or is an antiferromagnet in 158 of 184, missed measured ordered moments by 0.3 μB on average, and gave an order to 10 of 11 that really have none. Its competing phases and elements may have used one too. Put on one zero, their energies agreed within 0.13 meV per atom in nine of ten, but about one magnetic run in fifty ended in another state."}, "notes": ["The moments are spins alone, and a site's is that within a sphere whose radius is about 0.4 of its atom's shortest bond.", "A label such as O1 counts that element's sites, in the structure's order.", "The values with spin–orbit coupling rest on a further run, with no atom moved and the spins started along c. All the others leave it out.", "In our tests on oxides, the gap in r²SCAN with a U missed measured ones by 0.5 eV on average, and was about as often too wide as too narrow."], "caution": "Some of these results are doubtful; see the notes after them.", "structure": {"cell": {"a": 6.134, "b": 6.361, "c": 5.801}, "sites": [["Co", "2a", 0, 0, 0], ["Al", "4l", 0, 0.5, 0.2414], ["Te", "2d", 0, 0, 0.5], ["O", "4g", 0.2996, 0, 0], ["O", "4h", 0.3106, 0, 0.5], ["O", "8n", 0, 0.1952, 0.247]], "relaxed_in": "r²SCAN+U (U = 2.3 eV on Co)", "starting_structure": "a calculated one from the Alexandria database"}, "values": {"magnetic_order": "antiferromagnetic", "kind_of_order_is_decided_in_this_method": true, "net_moment_μB_per_formula_unit": 0.0, "site_moments_μB": {"Co": [0.71, -0.71], "O1": [0.12, -0.12]}, "with_spin_orbit": {"sizes_of_spin_moments_μB": {"Co": 0.7}}, "without_it_on_the_same_k_points": {"sizes_of_spin_moments_μB": {"Co": 0.7}}, "list_of_orders": [{"order": "the ground state's order (spins opposed in all of the Co–Co pairs at 4.42 Å and none at 5.80 Å)", "energy_meV_per_magnetic_atom": -5.1}, {"order": "spins opposed in all of the Co–Co pairs at 4.42 Å and all at 5.80 Å", "energy_meV_per_magnetic_atom": -5.1}, {"order": "spins opposed in half of the Co–Co pairs at 4.42 Å and all at 5.80 Å", "energy_meV_per_magnetic_atom": -4.4}, {"order": "spins opposed in half of the Co–Co pairs at 4.42 Å and none at 5.80 Å", "energy_meV_per_magnetic_atom": -4.3}, {"order": "parallel spins", "energy_meV_per_magnetic_atom": 0}]}, "ground_state": {"method": "r²SCAN+U", "program": "dft", "energy_above_hull_meV_per_atom": 76}, "notes_on_the_results": {"notes": ["By their coarse meshes of k-points, the list's energies can be several meV off.", "Spins are opposed in all of the Co–Co pairs at 4.42 Å and in none at 5.80 Å. The spins form alternating (010) layers, 3.2 Å apart.", "This is the lowest state found from 11 collinear starts. The list's distances and energies, per Co, are from rougher runs with fewer k-points, on the structure relaxed from parallel spins. With the full k-points, and relaxed only where that promised a gain, this state lies 5.1 meV per Co below parallel spins. Relaxing this order promised next to no gain, so its structure is the one to which the parallel start relaxed. The list leaves out further states, from −0.3 up.", "The electrons with a U may settle in several states, and this is the lowest that a search found in this cell. A run that starts from free atoms' orbitals, with high parallel spins, ends instead in a metal with moments of 2.5 μB. That lies 55 meV per atom above the lowest state that a search of the orbitals finds, with both on a starting guess that a learned potential had relaxed and DFT hadn't."]}}